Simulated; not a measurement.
{"formula": "BaTcO4Br", "space_group": "C2/m", "property": "effective masses", "method": {"name": "r²SCAN+rVV10 without spin–orbit coupling or phonons, as the bare bands' conductivity masses, averaged over each edge's carriers at 300 K", "program": "The DFT code and BoltzTraP2 26.3.1"}, "notes": ["A carrier's mass is the harmonic mean over directions.", "The distance to the next band is the least at one k-point, among the states within 0.1 eV of the edge.", "Values are capped at 50 mₑ. A heavier mass is only rough, and the interpolation's noise can make it far too light.", "Coordinates of k are in the reciprocal axes of the conventional cell.", "The remaining notes are on the crystal's structure and ground state.", "The gap in r²SCAN+rVV10 is typically 20 to 30% too narrow, by our tests."], "caution": "Some of these results are doubtful; see the notes after them.", "structure": {"cell": {"a": 11.041, "b": 8.033, "c": 7.466, "beta": 102.29}, "sites": [["Ba", "4i", 0.2203, 0, 0.1466], ["Tc", "4i", 0.3706, 0, 0.7485], ["O", "4i", 0.2984, 0, 0.5227], ["O", "4i", 0.4733, 0, 0.236], ["O", "8j", 0.1682, 0.3285, 0.1372], ["Br", "4i", 0.0439, 0, 0.7524]], "relaxed_in": "r²SCAN+rVV10", "starting_structure": "a calculated one from the Alexandria database"}, "values": {"electron_mass_mₑ": 9.6, "electron_masses_by_direction_mₑ": {"at 4° from c": 4.2, "at 4° from the normal to the bc plane": 22, "along b": 33}, "electron_density_of_states_mass_mₑ": 14, "effective_density_of_conduction_states_at_300_K_per_cm3": 1.3e+21, "conduction_bottom_at": "zone-boundary point k = (0, 0, 0.5)", "distance_to_the_next_conduction_band_eV": 0.0, "hole_mass_mₑ": 2.2, "hole_masses_by_direction_mₑ": {"along c": 0.74, "normal to the bc plane": "over 50", "along b": "over 50"}, "hole_density_of_states_mass_mₑ": 9.0, "effective_density_of_valence_states_at_300_K_per_cm3": 6.7e+20, "valence_top_at": "zone-boundary point k = (1, 0, 0)", "distance_to_the_next_valence_band_eV": 0.38}, "ground_state": {"method": "r²SCAN+rVV10", "program": "dft", "energy_above_hull_meV_per_atom": 55, "magnetic_order": "none"}, "notes_on_the_results": {"notes": ["Holes, whose edge lies at the zone-boundary point k = (1, 0, 0): 0.74 mₑ along c, 180 normal to the bc plane and 1100 along b, with a harmonic mean of 2.21. Their density-of-states mass, with all bands and valleys, is 8.95 mₑ. At the edge's own wavevector, the next band lies 0.47 eV lower. Among the states within 0.1 eV of the edge, that vertical distance falls to about 0.38 eV."], "on_the_method": {"known_error": "We have no test on bands as narrow as its electrons', whose masses depend strongly on the functional, and whose real carriers often hop as small polarons, while in our tests the holes' masses of nine semiconductors were 13% off HSE06's."}}, "run_times": {"this_property": ["r²SCAN+rVV10 single point with band energies, 5 runs (14 atoms, 30 k-points): from 10 s (bands at 55 k-points) to 32 s (bands at 320 k-points) on 16 vCPUs (Intel Xeon), summing to 2.0 min.", "r²SCAN+rVV10 single point with band energies (14 atoms, 30 k-points, bands at 2 k-points): 12 s on 4 vCPUs (Intel Xeon).", "BoltzTraP2, band interpolation and Boltzmann transport (14 atoms, 6 bands, 578 irreducible k-points): 5 s on 4 vCPUs (Intel Xeon).", "Together these used 33 vCPU-minutes."]}}